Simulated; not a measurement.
{"formula": "Bi11Co2O20", "space_group": "P1", "property": "Bader charges", "method": {"name": "r²SCAN+U (U = 2.3 eV on Co), with Bader's analysis of the density", "program": "our DFT code", "known_error": "In our tests on over 100 crystals, our DFT code's and VASP's mean charges of an element differed by 0.01 e in the median, and by about 0.3 e at most, in perchlorates, where our DFT code's match a calculation with all the electrons."}, "notes": ["Sites are numbered by element in the order of the structure's list, and are given only where an element's atoms differ by 0.05 e or more.", "A Bader charge is not an oxidation state: in a salt it's usually smaller, and in an alloy it also counts how the atoms share the space.", "Our own script averages the atoms' charges, and gives any maximum of the density on a bond between two like atoms of a non-metal or metalloid to those atoms.", "The values leave out spin–orbit coupling.", "The remaining notes are on the crystal's structure and ground state.", "In our tests on oxides, the gap in r²SCAN with a U missed measured ones by 0.5 eV on average, and was about as often too wide as too narrow.", "r²SCAN+U can choose the wrong magnetic order, or give one to a crystal that really has none."], "caution": "The crystal's structure or ground state is in some doubt; see the notes after the results.", "structure": {"cell": {"a": 8.599, "b": 8.832, "c": 8.869, "alpha": 109.26, "beta": 108.6, "gamma": 108.86}, "sites": [["Bi", "1a", 0, 0, 0], ["Bi", "1a", 0.001, 0.5574, 0.8665], ["Bi", "1a", 0.2909, 0.1814, 0.5042], ["Bi", "1a", 0.321, 0.3526, 0.9574], ["Bi", "1a", 0.3419, 0.7042, 0.3538], ["Bi", "1a", 0.466, 0.011, 0.1563], ["Bi", "1a", 0.4891, 0.6885, 0.7903], ["Bi", "1a", 0.6467, 0.499, 0.4553], ["Bi", "1a", 0.8137, 0.667, 0.1707], ["Bi", "1a", 0.8443, 0.0574, 0.5354], ["Bi", "1a", 0.9481, 0.3403, 0.2985], ["Co", "1a", 0.1785, 0.875, 0.6562], ["Co", "1a", 0.6375, 0.1008, 0.8112], ["O", "1a", 0.0077, 0.9162, 0.7085], ["O", "1a", 0.0381, 0.0957, 0.2856], ["O", "1a", 0.1365, 0.861, 0.4382], ["O", "1a", 0.1486, 0.2585, 0.6655], ["O", "1a", 0.162, 0.8579, 0.0509], ["O", "1a", 0.1785, 0.6751, 0.6553], ["O", "1a", 0.2599, 0.5769, 0.0152], ["O", "1a", 0.4, 0.471, 0.5408], ["O", "1a", 0.4183, 0.227, 0.2751], ["O", "1a", 0.4157, 0.0787, 0.8014], ["O", "1a", 0.5008, 0.9528, 0.3741], ["O", "1a", 0.528, 0.6014, 0.2966], ["O", "1a", 0.5366, 0.4846, 0.9178], ["O", "1a", 0.5577, 0.8488, 0.6485], ["O", "1a", 0.7544, 0.4567, 0.2574], ["O", "1a", 0.7657, 0.1072, 0.0315], ["O", "1a", 0.7872, 0.2266, 0.4068], ["O", "1a", 0.7868, 0.7397, 0.8993], ["O", "1a", 0.8269, 0.2125, 0.76], ["O", "1a", 0.942, 0.5297, 0.071]], "relaxed_in": "r²SCAN+U (U = 2.3 eV on Co)", "starting_structure": "a calculated one from the Alexandria database"}, "values": {"mean_charges_e": {"Bi": 1.89, "Co": 1.66, "O": -1.21}, "charges_of_unlike_sites_e": {"Bi1": 1.89, "Bi2": 1.91, "Bi3": 1.92, "Bi4": 1.86, "Bi5": 1.91, "Bi6": 1.88, "Bi7": 1.9, "Bi8": 1.87, "Bi9": 1.9, "Bi10": 1.91, "Bi11": 1.88, "Co1": 1.69, "Co2": 1.64, "O1": -1.14, "O2": -1.24, "O3": -1.15, "O4": -1.24, "O5": -1.24, "O6": -1.1, "O7": -1.23, "O8": -1.23, "O9": -1.22, "O10": -1.14, "O11": -1.22, "O12": -1.24, "O13": -1.22, "O14": -1.22, "O15": -1.24, "O16": -1.21, "O17": -1.23, "O18": -1.23, "O19": -1.2, "O20": -1.21}, "mean_basin_volumes_Å3": {"Bi": 20.2, "Co": 9.7, "O": 14.4}}, "ground_state": {"method": "r²SCAN+U", "program": "our DFT code", "energy_above_hull_meV_per_atom": 53, "magnetic_order": "ferrimagnetic", "kind_of_order_is_decided_in_this_method": false}, "notes_on_the_results": {"notes": ["The remaining notes are on the crystal's structure and ground state.", "The magnetic order is undecided, since the lowest states are too close to rank with confidence.", "The gap depends on the order: in r²SCAN+U and on the same k-points, another state, with opposed spins and no net moment, has a gap that is 0.08 eV wider."]}, "run_times": {"this_property": ["Our DFT code, r²SCAN+U single point with Bader charges (33 atoms, 96 k-points, spin-polarised): 3.2 min on 16 vCPUs (AMD EPYC)."]}}